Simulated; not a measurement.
{"formula": "C28H22CuN4O6", "space_group": "P-1", "property": "effective masses", "method": {"name": "r²SCAN+rVV10 without spin–orbit coupling or phonons, as the bare bands' conductivity masses, averaged over each edge's carriers at 300 K", "program": "The DFT code and BoltzTraP2 26.3.1"}, "notes": ["A carrier's mass is the harmonic mean over directions.", "The distance to the next band is the least at one k-point, among the states within 0.1 eV of the edge.", "A density-of-states mass is that of one band with both spins which would hold as many carriers.", "The moments are held in their order, which a real crystal may have lost at 300 K. Another order, even of nearly the same energy, can halve or double a heavy mass.", "Values are capped at 50 mₑ. A heavier mass is only rough, and the interpolation's noise can make it far too light.", "Coordinates of k are in the reciprocal axes of the conventional cell.", "The remaining notes are on the crystal's structure and ground state.", "r²SCAN binds monovalent Cu in oxides too weakly against divalent Cu and the metal, by about 0.1 eV for each Cu atom in our test against measurement. So it makes Cu₂O unstable against CuO and Cu, though the real one is stable.", "Without a U, the gap in r²SCAN+rVV10 of a compound with moments on an open d shell can be several times too narrow.", "r²SCAN+rVV10 can choose the wrong magnetic order, or give one to a crystal that really has none."], "caution": "Some of these results are doubtful; see the notes after them.", "structure": {"cell": {"a": 8.15, "b": 8.172, "c": 10.934, "alpha": 69.1, "beta": 75.6, "gamma": 59.66}, "sites": [["N", "2i", 0.2719, 0.8669, 0.0346], ["N", "2i", 0.416, 0.3036, 0.9883], ["H", "2i", 0.1512, 0.3354, 0.087], ["H", "2i", 0.1544, 0.5028, 0.6604], ["H", "2i", 0.1699, 0.7774, 0.636], ["H", "2i", 0.1482, 0.5494, 0.9609], ["H", "2i", 0.2373, 0.481, 0.1121], ["H", "2i", 0.26, 0.9614, 0.1985], ["H", "2i", 0.2897, 0.6586, 0.4474], ["H", "2i", 0.3829, 0.1976, 0.2939], ["H", "2i", 0.4039, 0.5068, 0.2656], ["H", "2i", 0.4089, 0.7123, 0.8867], ["H", "2i", 0.3476, 0.2475, 0.8353], ["Cu", "1a", 0, 0, 0], ["C", "2i", 0.1237, 0.1717, 0.7207], ["C", "2i", 0.1213, 0.9817, 0.7347], ["C", "2i", 0.1762, 0.9107, 0.6267], ["C", "2i", 0.1971, 0.2663, 0.5946], ["C", "2i", 0.207, 0.4381, 0.5789], ["C", "2i", 0.2262, 0.4243, 0.0401], ["C", "2i", 0.2471, 1.0008, 0.5026], ["C", "2i", 0.2597, 0.1819, 0.4898], ["C", "2i", 0.2812, 0.5248, 0.4605], ["C", "2i", 0.3337, 0.2686, 0.372], ["C", "2i", 0.3474, 0.881, 0.1275], ["C", "2i", 0.3451, 0.4387, 0.3575], ["C", "2i", 0.4183, 0.7547, 0.9664], ["C", "2i", 0.4583, 0.2244, 0.8861], ["O", "2i", 0.0675, 0.2395, 0.8157], ["O", "2i", 0.0688, 0.8943, 0.8482], ["O", "2i", 0.2996, 0.9333, 0.4069]], "relaxed_in": "r²SCAN+rVV10", "starting_structure": "a measured one from the Crystallography Open Database"}, "values": {"electron_mass_mₑ": 33, "electron_masses_by_direction_mₑ": {"at 26° from [10−1]": 19, "at 11° from [101]": 36, "at 11° from the normal to the ac plane": "over 50"}, "electron_density_of_states_mass_mₑ": 13, "effective_density_of_conduction_states_at_300_K_per_cm3": 1.1e+21, "conduction_bottom_at": "near k = (0.4, 0.13, 0.42)", "distance_to_the_next_conduction_band_of_its_spin_eV": 0.02, "distance_to_the_conduction_bottom_of_the_other_spin_eV": 0.01, "hole_mass_mₑ": "over 50", "hole_masses_by_direction_mₑ": {"at 5° from the normal to the bc plane": 25, "at 3° from b": "over 50", "normal to the ab plane": "over 50"}, "hole_density_of_states_mass_mₑ": 9.2, "effective_density_of_valence_states_at_300_K_per_cm3": 7e+20, "valence_top_at": "zone-boundary point k = (0, 0.5, 0)", "distance_to_the_next_valence_band_of_its_spin_eV": 0.23, "distance_to_the_valence_top_of_the_other_spin_eV": 0.16}, "ground_state": {"method": "r²SCAN+rVV10", "program": "dft", "energy_above_hull_meV_per_atom": 240, "magnetic_order": "ferromagnetic", "kind_of_order_is_decided_in_this_method": false}, "notes_on_the_results": {"notes": ["Electrons, whose edge lies at a point near k = (0.4, 0.13, 0.42): 19.0 mₑ at 26° from [10−1], 35.7 at 11° from [101] and 86 at 11° from the normal to the ac plane, with a harmonic mean of 32.5. Their density-of-states mass, that of one band with both spins which would hold as many carriers as all their valleys do, is 12.6 mₑ. At the edge's own wavevector, the next band of its spin lies 0.13 eV higher. Among the states within 0.1 eV of the edge, that vertical distance falls to about 0.02 eV. The other spin's edge lies about 0.01 eV higher.", "Holes, whose edge lies at the zone-boundary point k = (0, 0.5, 0): 25.3 mₑ at 5° from the normal to the bc plane, 82 at 3° from b and 1000 normal to the ab plane, with a harmonic mean of 57. Their density-of-states mass, that of one band with both spins which would hold as many carriers as all their valleys do, is 9.16 mₑ. At the edge's own wavevector, the next band of its spin lies 0.39 eV lower. Among the states within 0.1 eV of the edge, that vertical distance falls to about 0.23 eV. The other spin's edge lies about 0.16 eV lower.", "HSE06 puts the conduction bottom at zone-boundary point k = (0.5, 0.5, 0.5), so the electrons' masses may differ from these.", "HSE06 puts the valence top at zone-boundary point k = (0.5, 0.5, 0), so the holes' masses may differ from these.", "The gap of these bands, 1.50 eV, is well under HSE06's, 2.54, but HSE06 can overstate the gaps of such compounds, so either may be the nearer.", "The remaining notes are on the crystal's structure and ground state.", "The crystal's relaxation moved far from the starting structure.", "Its volume ends 6% smaller than in the measured structure from which it began. The calculation leaves out thermal and zero-point expansion.", "The magnetic order is undecided, since the lowest states are too close to rank with confidence. The spins lie 8.1 Å or more apart and hardly couple, so they would be paramagnetic at all but the lowest temperatures."], "on_the_method": {"known_error": "We have no test on magnets or on crystals of molecules or on bands as narrow as its electrons' and holes', whose masses depend strongly on the functional, and whose real carriers often hop as small polarons."}}, "run_times": {"this_property": ["r²SCAN+rVV10 single point with band energies, 5 runs (61 atoms, 80 k-points, spin-polarised): from 90 s (bands at 51 k-points) to 4.3 min (bands at 320 k-points) on 16 vCPUs, summing to 11 min.", "BoltzTraP2, band interpolation and Boltzmann transport (61 atoms, 11 bands, 51 irreducible k-points): 3 s on 4 vCPUs (Intel Xeon).", "Together these used 3.0 vCPU-hours."]}}